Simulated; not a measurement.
{"formula": "La2EuRhPt2Pb3", "space_group": "Amm2", "property": "orbital make-up of the electronic states", "method": {"name": "r²SCAN, with Löwdin's projections of the states", "program": "our DFT code", "known_error": "In our tests on 61 crystals, our DFT code and VASP agreed within 0.05 eV on a centre and 1 point on a share nine times in ten, but another choice of orbitals often changes a share by 10 to 60% of itself, and typically moves a centre by 0.1 eV, or by 0.3 for an early metal's d and 0.7 for a metal's p."}, "notes": ["Our DFT code projects the states on free atoms' orbitals, made orthogonal by Löwdin's method, and our own script averages over energy, so counts and shares are approximate.", "A shell's centre is the mean energy of the middle 80% of its filled states, over all its element's atoms, and its marks are the means around their 10% and 90% points. Its count includes its share of the bonds, so a formally empty shell has one too.", "Energies are from the Fermi level, and states are counted down to −12 eV, or −17 for La 5d, Eu 5d, Pb 6s and Pb 6p. A shell may have gaps between its marks, so its centre is a mean and needn't be a level. Weight in a distant band can pull a mark far out, and the centre too.", "Densities of states are of both spins, and are converged to about 5%, except beside narrow peaks and in dips. Those at the Fermi level are averaged over about 0.1 eV, so beside a steep edge they take in its tail.", "The rest of the states lies in shells that aren't named, such as most elements' outer s, or in no orbital, as between the atoms. Most metals' empty p shells aren't projected on, so their neighbours' counts and shares take in part of that weight.", "The d shells of La and Eu are wide enough to take in part of the neighbours' states, so their weight in the filled states and at the Fermi level can be too high.", "The f shell of La is empty in the free atom, so its count is mixed in from other states, and its weight in the filled states and at the Fermi level depends much on the projection.", "These states are calculated without spin–orbit coupling, which would split Eu 4f, Pb 6p and Pt 5d.", "The remaining notes are on the crystal's structure and ground state.", "r²SCAN puts Eu's filled 4f levels too high, which narrows the gap of a compound of divalent Eu or closes it, and its volume can be 5% too small.", "r²SCAN can choose the wrong magnetic order in a metal."], "caution": "The crystal's structure or ground state is in some doubt; see the notes after the results.", "structure": {"cell": {"a": 4.061, "b": 13.72, "c": 7.898}, "sites": [["La", "4d", 0, 0.2064, 0], ["Eu", "2a", 0, 0, 0.3828], ["Rh", "2a", 0, 0, 0.8011], ["Pt", "4e", 0.5, 0.1715, 0.2899], ["Pb", "2b", 0.5, 0, 0.0517], ["Pb", "4e", 0.5, 0.1227, 0.6651]], "relaxed_in": "r²SCAN", "starting_structure": "a calculated one from the Open Quantum Materials Database"}, "values": {"filled_shells": {"La 5d": {"electrons_per_atom": 2.1, "centre_eV": -2.56, "lower_mark_eV": -6.4, "upper_mark_eV": -0.3}, "La 4f": {"electrons_per_atom": 0.2, "centre_eV": -1.9, "lower_mark_eV": -3.7, "upper_mark_eV": -0.2}, "Eu 5d": {"electrons_per_atom": 1.7, "centre_eV": -2.93, "lower_mark_eV": -8.3, "upper_mark_eV": -0.3}, "Eu 4f": {"electrons_per_atom": 6.8, "centre_eV": -0.31, "lower_mark_eV": -0.5, "upper_mark_eV": -0.2}, "Rh 4d": {"electrons_per_atom": 8.4, "centre_eV": -2.14, "lower_mark_eV": -3.5, "upper_mark_eV": -1.0}, "Pt 5d": {"electrons_per_atom": 9.0, "centre_eV": -3.17, "lower_mark_eV": -3.9, "upper_mark_eV": -2.2}, "Pb 6s": {"electrons_per_atom": 1.5, "centre_eV": -8.88, "lower_mark_eV": -10.0, "upper_mark_eV": -5.1}, "Pb 6p": {"electrons_per_atom": 2.6, "centre_eV": -2.51, "lower_mark_eV": -5.0, "upper_mark_eV": -0.4}}, "states_at_the_fermi_level_per_eV_per_atom": 0.66, "mean_states_per_eV_per_atom_in_ranges_from_the_fermi_level": {"−1.5 to 0 eV": 1.08, "−0.3 to 0 eV": 1.72, "0 to 0.3 eV": 0.46, "0 to 1.5 eV": 0.51}, "shares_at_the_fermi_level_percent": {"Eu 4f": 26, "Pb 6p": 25, "La 5d": 19, "Rh 4d": 7, "Eu 5d": 7, "Pt 5d": 5, "La 4f": 2, "Pb 6s": 1, "the rest": 7}, "states_at_the_fermi_level_per_eV_per_atom_of_its_element": {"La 5d": 0.56, "La 4f": 0.073, "Eu 5d": 0.41, "Eu 4f": 1.56, "Rh 4d": 0.43, "Pt 5d": 0.16, "Pb 6s": 0.016, "Pb 6p": 0.5}}, "ground_state": {"method": "r²SCAN", "program": "our DFT code", "energy_above_hull_meV_per_atom": 0, "magnetic_order": "antiferromagnetic", "kind_of_order_is_decided_in_this_method": false}, "notes_on_the_results": {"notes": ["Within 1.5 eV of the Fermi level the density of states, per eV and atom and averaged over about 0.1 eV, is highest (3.25) at −0.30 eV. It stays above half of that from −0.42 to −0.18 eV. Within 1.5 eV of the Fermi level it is lowest (0.34) at +0.50 eV.", "The remaining notes are on the crystal's structure and ground state.", "The magnetic order is undecided, since the lowest states are too close to rank with confidence."]}, "run_times": {"this_property": ["Our DFT code, r²SCAN single point with density of states (18 atoms, 135 k-points, 720-point k-mesh for the density of states, spin-polarised): 15 min on 16 vCPUs (Intel Xeon)."]}}